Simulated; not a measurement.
{"formula": "Tl4AgPu3S8", "space_group": "R-3m", "property": "band gap", "method": {"name": "HSE06, without phonons or spin–orbit coupling", "program": "dft"}, "notes": ["HSE06 exaggerates a metal's splitting of the spins, and can make a half-metal of one that really has no such gap, or no moments.", "The calculation keeps the crystal's symmetry, so it could miss a gap that needs orbitals or charges to order, or atoms to pair.", "The remaining notes are on the crystal's structure and ground state.", "A partly filled 5f shell has several states in r²SCAN, and a calculation can end in one that is up to 0.1 eV per atom above the lowest, with another gap and another ranking of the magnetic orders.", "r²SCAN puts the filled 5f levels of plutonium too high and the empty ones too low, which can close a gap, and then makes its magnetic order unreliable.", "r²SCAN+rVV10 can give a metal moments that are too large, or that the real one lacks, and can choose the wrong order."], "caution": "Some of these results are doubtful; see the notes after them.", "values": {"band_gap_eV": 0.0, "gap_of_one_spin_eV": 2.31}, "structure": {"cell": {"a": 8.002, "c": 22.145}, "sites": [["Tl", "3a", 0, 0, 0], ["Tl", "9e", 0.5, 0, 0], ["Ag", "3b", 0, 0, 0.5], ["Pu", "9d", 0.5, 0, 0.5], ["S", "6c", 0, 0, 0.2348], ["S", "18h", 0.1627, 0.8373, 0.1]], "relaxed_in": "r²SCAN+rVV10", "starting_structure": "a calculated one from the Alexandria database"}, "ground_state": {"method": "r²SCAN+rVV10", "program": "dft", "energy_above_hull_meV_per_atom": 41, "band_gap_eV": 0.0, "band_gap_with_spin_orbit_eV": 0.0, "magnetic_order": "ferromagnetic", "kind_of_order_is_decided_in_this_method": false}, "notes_on_the_results": {"notes": ["It is a half-metal in HSE06: the minority spin has a gap of 2.31 eV, with the Fermi level about 0.1 eV above the gap's lower edge.", "HSE06's state is the lower of two that were found with the d or f orbitals filled differently, by 3 meV per atom.", "In r²SCAN+rVV10 it is a half-metal too.", "The remaining notes are on the crystal's structure and ground state.", "The ground state's moments on plutonium are the spins alone, without the orbital moments that spin–orbit coupling brings. The real moments on plutonium, and their order, may be quite different, or they may vanish.", "The magnetic order is undecided, since the lowest states are too close to rank with confidence.", "Spin–orbit coupling takes the ground state's density of states at the Fermi level from 0.56 to 0.71 per eV per atom. So large a change may come from a sharp peak, and is then unreliable."], "on_the_method": {"known_error": "In our tests HSE06 and r²SCAN disagreed on which magnets are half-metals, as on Co₂MnSi and Co₂FeSi, and we have no test of one spin's gap against measurement."}}, "run_times": {"this_property": ["HSE06 single point with band energies (16 atoms, 50 k-points, bands at 4 k-points, spin-polarised): 35 min on 16 vCPUs (Intel Xeon).", "HSE06 single point with band energies (16 atoms, 50 k-points, bands at 4 k-points, spin-polarised): 40 min on 32 vCPUs (Intel Xeon).", "PBEsol+U single point, 3 runs (16 atoms, 2×2×2 k-mesh, spin-polarised): 29 to 47 s each on 4 vCPUs (Intel Xeon), summing to 1.8 min.", "PBEsol+U search for the lowest filling of the orbitals (16 atoms, 2×2×2 k-mesh, spin-polarised, light settings): 4.8 min on 4 vCPUs (Intel Xeon).", "HSE06 single point with band energies, with its SCF unconverged, 4 runs (16 atoms, 50 k-points, bands at 4 k-points, spin-polarised): 5.5 to 7.8 min each on 32 vCPUs (Intel Xeon), summing to 27 min.", "Together these used 45 vCPU-hours."]}}